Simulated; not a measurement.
{"formula": "TbCuAs2", "space_group": "P4/nmm", "property": "Bader charges", "method": {"name": "r²SCAN, with Bader's analysis of the density", "program": "our DFT code", "known_error": "In our tests on ten compounds of lanthanides with 4f in the core, our DFT code's charge on the lanthanide was 0.03 to 0.08 e higher than VASP's, and no other element's differed by more."}, "notes": ["Sites are numbered by element in the order of the structure's list, and are given only where an element's atoms differ by 0.05 e or more.", "A Bader charge is not an oxidation state: in a salt it's usually smaller, and in an alloy it also counts how the atoms share the space.", "Our own script averages the atoms' charges, and gives any maximum of the density on a bond between two like atoms of a non-metal or metalloid to those atoms.", "Electrons between the atoms, as in an electride, count as an atom's unless the density has a maximum there.", "The remaining notes are on the crystal's structure and ground state.", "Tb is calculated as trivalent, with its 4f electrons held in the core, so their moment and levels are left out. Its PAW file is pslibrary's, regenerated with an added f projector that was set by agreement with VASP."], "structure": {"origin_choice": 2, "cell": {"a": 3.889, "c": 9.911}, "sites": [["Tb", "2c", 0.25, 0.25, 0.2638], ["Cu", "2a", 0.75, 0.25, 0], ["As", "2b", 0.75, 0.25, 0.5], ["As", "2c", 0.25, 0.25, 0.8432]], "relaxed_in": "r²SCAN", "starting_structure": "a measured one from the Crystallography Open Database"}, "values": {"mean_charges_e": {"Tb": 1.65, "Cu": 0.11, "As": -0.88}, "charges_of_unlike_sites_e": {"As1": -0.63, "As2": -1.13}, "mean_basin_volumes_Å3": {"Tb": 16.4, "Cu": 12.8, "As": 22.8}}, "ground_state": {"method": "r²SCAN", "program": "our DFT code", "energy_above_hull_meV_per_atom": 0, "magnetic_order_without_4f_moments": "none"}, "run_times": {"this_property": ["Our DFT code, r²SCAN single point with Bader charges (8 atoms, 588 k-points): 22 s on 4 vCPUs (AMD EPYC)."]}}